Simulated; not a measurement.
{"formula": "GeV4S8", "space_group": "F-43m", "property": "magnetic ground state among collinear orders", "method": {"name": "r²SCAN", "program": "dft", "known_error": "On insulators without a U in our tests, it told rightly whether a magnet has a net moment or is an antiferromagnet in 124 of 135, missed measured ordered moments by 0.4 μB on average, and gave an order to 9 of 22 that really have none."}, "notes": ["The moments are spins alone, and a site's is that within a sphere whose radius is about 0.4 of its atom's shortest bond.", "A label such as S1 counts that element's sites, in the structure's order."], "caution": "Some of these results are doubtful; see the notes after them.", "values": {"magnetic_order": "antiferromagnetic", "kind_of_order_is_decided_in_this_method": false, "net_moment_μB_per_formula_unit": 0.0, "site_moments_μB": {"V": [1.38, -1.38], "S1": [0.03, -0.03], "S2": [0.05, -0.05]}, "list_of_orders": [{"order": "the ground state's order (spins opposed in 2/3 of the V–V pairs at 2.84 Å, none at 4.01 Å and 2/3 at 5.96 Å)", "energy_meV_per_magnetic_atom": -22}, {"order": "spins opposed in 2/3 of the V–V pairs at 2.84 Å, 2/3 at 4.01 Å and 1/3 at 5.96 Å", "energy_meV_per_magnetic_atom": -20}, {"order": "spins opposed in 2/3 of the V–V pairs at 2.84 Å, 2/3 at 4.01 Å and 2/3 at 5.96 Å", "energy_meV_per_magnetic_atom": -16.3}, {"order": "spins opposed in half of the V–V pairs at 2.84 Å, half at 4.01 Å and half at 5.96 Å", "energy_meV_per_magnetic_atom": -2.6}, {"order": "parallel spins (0.9 μB on V)", "energy_meV_per_magnetic_atom": 0}]}, "structure": {"cell": {"a": 9.794}, "sites": [["Ge", "4a", 0, 0, 0], ["V", "16e", 0.3925, 0.3925, 0.3925], ["S", "16e", 0.134, 0.134, 0.134], ["S", "16e", 0.6261, 0.6261, 0.6261]], "relaxed_in": "r²SCAN", "starting_structure": "a calculated one from the Materials Project"}, "ground_state": {"method": "r²SCAN", "program": "dft", "energy_above_hull_meV_per_atom": 4}, "notes_on_the_results": {"notes": ["By their coarse meshes of k-points, the list's energies can be several meV off.", "The magnetic order is undecided, since the states that were compared may fill their orbitals differently. The values are for the one that ends lowest. Spins are opposed in 2/3 of the V–V pairs at 2.98 Å and in none at 3.95 Å. The spins form (100) layers 2.1 to 2.8 Å apart, two up and two down.", "This is the lowest state found from seven collinear starts. The list's distances and energies, per V, are from rougher runs with fewer k-points, on the structure relaxed from parallel spins. With the two compared states relaxed and with the full k-points, this state lies 60 meV per V below parallel spins. The list leaves out further states, from +15.2 up.", "This order drops a symmetry axis through the V ions, whose partly filled d level can then take a filling of its orbitals that parallel spins may have missed. So its difference from parallel spins may not be a coupling of the spins, and the order is in doubt.", "In its magnetic order, a distortion strains the crystal by up to 0.9% and shifts atoms by up to 0.03 Å, which is averaged out in the structure that is given. Before that averaging, V has 6 S at 2.28 to 2.56 Å.", "Calculated moments can open a gap as narrow as this crystal's in one that is really a metal, as r²SCAN's do in TaSe₂, though a real gap may also be wider."]}}